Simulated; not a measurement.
{"step": "CH3C(CH2)C(CH2)CH2* → CH2C(CH2)C(CH2)CH2* + H*", "face": "RuAl(100)", "about": "Part of a network of reactions for the thermal atomic layer deposition of RuAl on itself. The slab was cut from the crystal at rev-vdW-DF2's lattice (a = 2.993 Å), and is 8.8 Å thick, with its lowest 57% of atoms held and Al outermost. In rev-vdW-DF2 it had the lowest surface energy of 8 endings of 5 low-index faces that aren't polar, each in its smallest cell, at chemical potentials midway between those of the film's equilibria with its two neighbouring solids. In rev-vdW-DF2's tests of this slab with Cl, CO and an adatom, a finer k-mesh than the energies' moved an energy of adsorption by up to 0.02 eV (0.9%), a wider cell (where the site was the same) by 0.02 eV (0.9%), and more held layers by 0.02 eV (1.2%), where the percentages are of those energies' mean size.", "method": "Plane-wave PAW DFT in our DFT code. rev-vdW-DF2 made the structures and vibrations, from starts that learned potentials proposed, and r²SCAN+rVV10, optB88-vdW and RPBE are single points on those structures. optB88-vdW is close kin to rev-vdW-DF2, so their agreement shows little, and RPBE has no dispersion, so it binds large fragments too weakly. A star marks what is adsorbed. Each fragment is alone in its cell on a clean face, where a film that grows is crowded and rough. Energies are electronic, with no zero-point energy unless they say so. The slab is Al48Ru36, with its lowest 48 atoms held, in a cell of 1.07 nm² by 25 Å, with a dipole correction. Its k-mesh is 2×2 shifted for structures and 3×3 for energies, which are extrapolated from a Gaussian smearing of 0.2 eV. Each energy had a search for lower electronic states. rev-vdW-DF2's also tested for a magnet, and the other methods have spin only where it found one. Wavenumbers are with the slab held still, so by the reduced mass the stretch of a bond to one of its atoms is too low, by up to about half where that atom is much the lighter. Reactants and products are each at their lowest found, and apart, from runs that aren't among those timed here. Atoms count as bonded within 1.22 times the sum of their covalent radii plus 0.1 Å, and hollows of different stacking aren't told apart.", "search": "The learned potential PET-MAD began 18 scans and 40 guesses with the bonds half made, and refined the lowest, which it also tried at 24 other places. Another learned potential climbed from 32 copies of the lowest tops. DFT tried 3 of the lowest paths, and a lower one may exist. Moves between sites and conformers are taken to be faster than the step. One calculator jumped between all these structures, which is the likely cause of any warning on its trajectory's energy.", "known_errors": ["Against 15 barriers of small molecules on Ru, Rh, Ir and NiAl, derived from measurements (three are those of functionals that match molecular beams, one of them RPBE), the mean absolute error was 0.41 eV (46% of the mean size) in rev-vdW-DF2, 0.50 (55%) in r²SCAN+rVV10, 0.35 (39%) in optB88-vdW and 0.16 (18%) in RPBE. On average rev-vdW-DF2 put the 7 from the gas 0.56 eV (77%) too low, the 5 splittings on the surface 0.29 eV (31%) too low and the 3 recombinations 0.28 eV (22%) too high. In rev-vdW-DF2, 29 differences between them of over 0.2 eV (0.87 on average) were 58% off, and 86% had the right sign. So rev-vdW-DF2 missed our pass mark (0.2 eV and 25%, with differences under 50% off and 85% right in sign). RPBE met it. Trends between faces are barely tested. No measured case had a halogen, a precursor or a large ligand, or was on Mo or a silicide.", "A random 162 steps were searched again on PET-MAD alone, about three times as hard and from another seed. In rev-vdW-DF2 its top was over 0.1 eV lower (about 14% of a typical barrier) in 24, and that much higher in 11. Only 10 of the lower ones were converged saddles that lead to the products, and those were at most 0.5 eV lower.", "As a test of the program alone, VASP made r²SCAN+rVV10 single points on the same structures for 1099 steps of smaller fragments without spin. Its barriers differed from our DFT code's by a mean 0.004 eV (0.6% of their mean size), and by at most 0.03."], "outcome": "The top is a saddle that was converged on DFT's forces, with a negative curvature along its mode. DFT relaxations from its two sides gave the structures before and after it. Those could stop at 0.05 eV/Å, so either may be a shelf and no true minimum.", "top_above_the_reactants_eV": {"rev-vdW-DF2": 1.0, "r²SCAN+rVV10": 1.08, "optB88-vdW": 0.94, "RPBE": 0.98, "range": "0.14 eV, 14% of their mean size (0.14 eV without RPBE)"}, "reaction_energy_eV": {"rev-vdW-DF2": -0.16, "r²SCAN+rVV10": -0.08, "optB88-vdW": -0.2, "RPBE": -0.13, "range": "0.12 eV, 84% of their mean size (0.12 eV without RPBE)", "signs": "agree"}, "rates": {"about": "By transition-state theory, at kT/h over the highest in free energy of the top and the two sides, with no tunnelling, diffusion or count of equivalent paths. Where two fragments meet, a constant is per site, and is to be multiplied by both coverages. The adsorbate's atoms vibrate harmonically on a rigid slab, with imaginary modes and those under 50 cm⁻¹ raised to that, which understates the entropy of what is loosely bound.", "°C": [200, 300, 400], "forward": {"rev-vdW-DF2_zero_point_change_to_the_top_eV": -0.14, "rev-vdW-DF2_prefactor_over_the_top_at_300_°C_per_s": "4.8e+12", "log10_rate_constant_per_s": {"rev-vdW-DF2": [3.5, 5.1, 6.3], "r²SCAN+rVV10": [2.5, 4.4, 5.6], "optB88-vdW": [4.1, 5.6, 6.7], "RPBE": [3.7, 5.3, 6.4], "range": [1.6, 1.2, 1.1], "range_without_RPBE": [1.6, 1.2, 1.1]}}, "backward": {"rev-vdW-DF2_zero_point_change_to_the_top_eV": -0.01, "rev-vdW-DF2_prefactor_over_the_top_at_300_°C_per_s": "6.8e+12", "log10_rate_constant_per_s": {"rev-vdW-DF2": [0.7, 2.8, 4.3], "r²SCAN+rVV10": [0.6, 2.8, 4.3], "optB88-vdW": [0.8, 2.9, 4.4], "RPBE": [1.1, 3.2, 4.6], "range": [0.5, 0.4, 0.3], "range_without_RPBE": [0.2, 0.1, 0.1]}}}, "in_rev-vdW-DF2": {"apart": {"CH3C(CH2)C(CH2)CH2*": "C to 1 Al (×4)", "CH2C(CH2)C(CH2)CH2*": "C to 1 Al (×4)", "H*": "H to 1 Al"}, "along_the_path": {"before": {"eV_against_the_top_on_the_structures_mesh": -0.92, "parting_C12–H13_Å": 1.1, "bonded": "C to 1 Al (×3)"}, "top": {"eV_against_the_top_on_the_structures_mesh": 0.0, "parting_C12–H13_Å": 1.85, "bonded": "C to 1 Al (×3); H to 1 Al"}, "after": {"eV_against_the_top_on_the_structures_mesh": -0.1, "parting_C12–H13_Å": 2.67, "bonded": "C to 1 Al (×3); H to 1 Al"}}, "at_the_top": {"bonds_to_the_slab_Å": {"C1–Al(s)": [2.12], "C5–Al(s)": [2.12], "C9–Al(s)": [2.05], "H13–Al(s)": [1.67]}, "own_bonds_Å": {"C1–C4": 1.45, "C4–C5": 1.44, "C4–C8": 1.45, "C8–C9": 1.5, "C8–C12": 1.38}, "bader_charge_e": -2.32, "bader_charges_e": {"C1": -0.52, "C4": -0.02, "C5": -0.51, "C8": -0.01, "C9": -0.59, "C12": -0.03}, "work_function_eV": {"clean": 3.36, "with_it": 3.88}, "largest_move_of_a_slab_atom_Å": 0.31, "wavenumbers_cm-1": "375i 107 118 130 242 302 333 366 392 415 448 464 474 541 615 649 687 701 760 803 830 885 916 928 988 1006 1017 1051 1184 1276 1330 1349 1400 1423 1433 1448 1565 2921 2964 2966 2980 3043 3050 3061 3146", "structure_Å": "C1 0.00 0.00 2.37; H2 -0.90 0.57 2.66; H3 -0.03 -1.01 2.79; C4 1.24 0.73 2.56; C5 1.26 2.14 2.29; H6 2.11 2.69 2.70; H7 0.31 2.65 2.47; C8 2.50 0.04 2.78; C9 3.80 0.64 2.35; H10 3.90 1.71 2.61; H11 4.64 0.12 2.83; C12 2.48 -1.25 3.26; H13 2.40 -2.41 1.82; H14 3.42 -1.73 3.54; H15 1.58 -1.71 3.65; Al(s) -0.12 -0.30 0.27; Al(s) 1.48 2.16 0.19; Al(s) 3.95 0.51 0.31; Al(s) 2.34 -2.05 0.20"}}, "run_times": ["a search for a fragment's poses with the learned potential PET-MAD (99 atoms): 795 s on 16 vCPUs (AMD EPYC).", "a search for a step's saddles with the learned potential PET-MAD (99 atoms): 1,248 s on 16 vCPUs (AMD EPYC).", "rev-vdW-DF2 search for a saddle and its ends in our DFT code, with the learned potential PET-MAD choosing the steps, 2 runs (99 atoms): 395 to 632 s each on 16 vCPUs (AMD EPYC).", "rev-vdW-DF2 relaxation of a slab in our DFT code (84 atoms): 28 s on 16 vCPUs (AMD EPYC).", "rev-vdW-DF2 single point on a slab in our DFT code, with a search for lower electronic states, 3 runs (84 to 99 atoms): 19 to 316 s each on 16 vCPUs (AMD EPYC).", "r²SCAN+rVV10 single point on a slab in our DFT code, with a search for lower electronic states, 2 runs (84 to 99 atoms): 89 to 185 s each on 16 vCPUs (AMD EPYC).", "optB88-vdW single point on a slab in our DFT code, with a search for lower electronic states, 2 runs (84 to 99 atoms): 42 to 65 s each on 16 vCPUs (AMD EPYC).", "RPBE single point on a slab in our DFT code, with a search for lower electronic states, 2 runs (84 to 99 atoms): 21 to 39 s each on 16 vCPUs (AMD EPYC).", "searches for saddles and their ends with a learned potential, and not DFT (99 atoms): 16 s on one shared H100.", "rev-vdW-DF2 force constants of an adsorbate by finite differences in our DFT code, 3 runs (99 atoms): 441 to 491 s each on 16 vCPUs (AMD EPYC)."]}